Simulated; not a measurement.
{"formula": "LiAgHgI4", "space_group": "I-4", "property": "refractive index and optical absorption", "method": {"name": "r²SCAN+rVV10 by independent particles, moved to HSE06's gap, without excitons, local fields, phonons or spin–orbit coupling", "program": "dft", "known_error": "In our tests on 54 crystals with direct gaps over 1.2 eV, it missed the refractive index measured below the gap by 3% on average, while Abbe numbers were about a quarter too high, and absorption near the edge was often only half the measured."}, "notes": ["The onsets share the error of HSE06's gap. In our tests on 80 compounds of Cu or Ag, HSE06 missed the measured gap by 0.35 eV on average, and was usually too narrow.", "The remaining notes are on the crystal's structure and ground state.", "r²SCAN+rVV10 puts Cu's and Ag's filled d levels too high, so such a compound's gap is typically 1 to 2 eV too narrow, and can close.", "With spin–orbit coupling a gap in r²SCAN+rVV10 is usually too narrow, so it needn't be nearer the real one than the gap without."], "caution": "Some of these results are doubtful; see the notes after them.", "values": {"refractive_index_at_long_wavelengths": 2.16, "electronic_permittivity": 4.65, "refractive_index_at_589_nm": 2.31, "refractive_index_at_589_nm_by_polarisation": {"across c": 2.3, "along c": 2.32}, "birefringence_at_long_wavelengths": 0.009, "birefringence_at_589_nm": 0.017, "abbe_number": null, "onset_of_direct_absorption_at_1_per_μm_eV": 2.66, "onset_above_band_gap_eV": 0.03, "onset_of_direct_absorption_at_10_per_μm_eV": 3.2, "direct_absorption_at_589_nm_per_μm": 0, "efficiency_of_an_ideal_solar_cell_0.5_μm_thick_by_direct_absorption_percent": 9.3}, "structure": {"cell": {"a": 6.282, "c": 12.723}, "sites": [["Li", "2a", 0, 0, 0], ["Ag", "2c", 0, 0.5, 0.25], ["Hg", "2b", 0, 0, 0.5], ["I", "8g", 0.2256, 0.263, 0.8685]], "relaxed_in": "r²SCAN+rVV10", "starting_structure": "a calculated one, made by putting other elements into a structure from the Materials Project or the Crystallography Open Database and relaxing it with the learned potential PET-OMat"}, "ground_state": {"method": "r²SCAN+rVV10", "program": "dft", "energy_above_hull_meV_per_atom": 9, "magnetic_order": "none"}, "notes_on_the_results": {"notes": ["Every transition is moved up by 0.66 eV, which makes the least direct gap 2.64 eV, as in HSE06. That is also its band gap.", "The transition across r²SCAN+rVV10's least direct gap, at Γ, is allowed: its Kane energy 2|p|²/m is 2.32 eV, as a mean over polarisations (3.5 across c and 0.00 along c). That is summed over the 2 transitions within about 0.03 eV of the lowest. Another strong transition lies only 0.05 eV higher, and isn't counted.", "The polarisations' onsets lie close together: their spread, from where one reaches 1 per μm to where all do, is 0.04 eV.", "Up to 10 eV, the mean ε₂, smoothed by 0.1 eV, has peaks of 4.4 at 4.3 eV, 3.1 at 5.6 eV and 7.4 at 8.2 eV.", "The mean index rises by 0.1779 from 656 to 486 nm, for an Abbe number of 7.3, which doesn't count, since the crystal absorbs at or near those wavelengths.", "Sunlight (AM1.5G) offers 4.6 mA/cm² above the band gap of 2.64 eV, of which a film 500 nm thick on a mirror, with no reflection at its front, absorbs 4.3. With only the radiative loss of a perfect absorber with that gap, a film's efficiency would be 9.3%.", "Spin–orbit coupling, which is left out, narrows the least direct gap by 0.31 eV, and may move the onsets by as much. A solar cell's efficiency could be far from this one."]}, "run_times": {"this_property": ["HSE06 single point with band energies (7 atoms, 4×4×4 k-mesh, bands at 2 k-points): 24 s on 16 vCPUs (AMD EPYC).", "r²SCAN+rVV10 single point with independent-particle optics (7 atoms, 75 k-points, 99 bands, k·p interpolation between the k-points): 67 s on 4 vCPUs (Intel Xeon).", "r²SCAN+rVV10 single point with independent-particle optics (7 atoms, 75 k-points, 1 k-point for the optics, 15 empty bands): 52 s on 4 vCPUs (Intel Xeon).", "Together these used 14 vCPU-minutes."]}}